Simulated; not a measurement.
{"formula": "CrFe2AlB4", "space_group": "Pmmm", "property": "magnetic moments under pressure", "method": {"name": "r²SCAN, from cells of slightly less and more volume with the shape and atoms relaxed, at 0 K", "program": "dft", "known_error": "In our tests of r²SCAN on three strongly magnetic metals, the net moment's fall with pressure was within 12% of the measured one in two of them, but three times too small in YFe₂, and in 29 crystals whose d ln m/d ln V was 1 or more, another meta-GGA found no magnetic order in half, and typically differed by a factor of two in the rest."}, "notes": ["The remaining notes are on the crystal's structure and ground state.", "r²SCAN puts the magnetic metals Cr, Fe and Co too low in energy beside many of their compounds, so one that has been made can seem unstable, most of all where that element is among its competing phases.", "r²SCAN can give a metal moments that are too large, or that the real one lacks, and can choose the wrong order."], "caution": "Some of these results are doubtful; see the notes after them.", "structure": {"cell": {"a": 2.895, "b": 2.923, "c": 8.064}, "sites": [["Cr", "1a", 0, 0, 0], ["Fe", "2r", 0, 0.5, 0.3015], ["Al", "1d", 0.5, 0, 0.5], ["B", "2s", 0.5, 0, 0.2215], ["B", "2t", 0.5, 0.5, 0.1079]], "relaxed_in": "r²SCAN", "starting_structure": "a calculated one, made by putting other elements into a structure from the Materials Project or the Crystallography Open Database and relaxing it with the learned potential PET-OMat"}, "values": {"log_moment_slope_with_log_volume": null, "hydrostatic_bulk_modulus_GPa": null}, "ground_state": {"method": "r²SCAN", "program": "dft", "energy_above_hull_meV_per_atom": 27, "magnetic_order": "antiferromagnetic", "kind_of_order_is_decided_in_this_method": false}, "notes_on_the_results": {"notes": ["Under pressure the cell's shape doesn't follow smoothly, so the numbers that follow may be far off, and don't count as results. With 2% less and more volume (steps of 0.02 in ln V), and the shape and atoms relaxed, in the same magnetic order, the pressure changes by +5.19 and −4.70 GPa, which is a bulk modulus of 247 GPa. Each 1% of volume changes a by 0.48%, b by 0.07% and c by 0.45%. The integral of the spin density's size, which is 0.67 μB per atom, changes by −3.60% when squeezed and by +3.86% when stretched, so d ln m/d ln V is 1.86.", "Its elastic constants didn't settle whether the structure is mechanically stable, and these results are for it with its symmetry kept.", "The remaining notes are on the crystal's structure and ground state.", "The magnetic order is undecided, since the lowest states are too close to rank with confidence.", "In its magnetic order, a distortion shifts atoms by up to 0.04 Å, which is averaged out in the structure that is given."]}, "run_times": {"this_property": ["r²SCAN relaxation in a fixed cell, 8 runs (32 atoms, 360 k-points, spin-polarised): from 59 s (4 steps) to 3.6 min (6 steps) on 16 vCPUs, summing to 15 min."]}}